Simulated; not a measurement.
{"formula": "Cu2ZrTe2S", "space_group": "C2/m", "property": "lattice thermal conductivity", "of": {"temperature_K": 300}, "method": {"name": "the phonons' Boltzmann equation with three-phonon, four-phonon and isotope scattering, and wave-like tunnelling between branches, on forces from r²SCAN", "program": "The DFT code, phono3py 4.13 and FourPhonon 1.3, with our own scripts for the force constants", "known_error": "In our test of r²SCAN near 300 K on 44 crystals that are bonded in three dimensions, it lay typically 13% above single crystals' measured values and 50% above polycrystals', and one in ten was off by a factor of 2."}, "notes": ["Te and S are ordered here on sites with like surroundings, over which a real sample may mix them at random. The conductivity is the ordered model's. Scattering by disorder is left out, so the disordered alloy's may be several times lower, above all where it mixes unlike masses.", "The conductivity is a mean over directions, for the perfect lattice as it is at 0 K, whether or not that survives to this temperature.", "The force constants were fitted to the forces in 118 randomly displaced supercells, with Born charges found by perturbation theory with r²SCAN.", "The strongest bonds set the cubic forces' share, which says little of a loosely held atom.", "The carriers' medians are weighted by the heat that each mode carries, and that of the free path needn't be the product of the other two. These medians follow whichever modes still carry the heat, so more scattering can raise them.", "The carriers' speed along a direction is only its part that way, and the figures that name no direction are of the mean.", "Branches are counted from the lowest at each wavevector.", "The phonons' mesh has 810 wavevectors, and a listed mode's share of the heat is that of all its equivalent wavevectors together. The modes nearest Γ also stand for the longer waves that the mesh misses, so their shares, and those of the lowest frequencies, depend on the mesh.", "Tunnelling between branches is in the conductivity, and is left out of the shares of the heat and of the medians.", "An element's sites are numbered in the order in which the structure lists them.", "Wavevectors q are in the reciprocal axes of the conventional cell.", "The values leave out spin–orbit coupling.", "The remaining notes are on the crystal's structure and ground state.", "r²SCAN puts Cu's and Ag's filled d levels too high, so such a compound's gap is typically 0.6 to 1.1 eV too narrow, and can close."], "structure": {"cell": {"a": 19.664, "b": 4.011, "c": 7.251, "beta": 98.59}, "sites": [["Cu", "4i", 0.0419, 0, 0.1623], ["Cu", "4i", 0.2868, 0, 0.5774], ["Zr", "4i", 0.3614, 0, 0.9519], ["Te", "4i", 0.25, 0, 0.2182], ["Te", "4i", 0.4204, 0, 0.625], ["S", "4i", 0.0811, 0, 0.8781]], "relaxed_in": "r²SCAN", "starting_structure": "a calculated one from the Open Quantum Materials Database"}, "values": {"conductivity_W_per_m_K": 2.9, "conductivity_by_axis_W_per_m_K": {"a": 2.5, "b": 4.4, "c": 1.7}, "principal_conductivities_W_per_m_K": [1.5, 2.7, 4.4], "isotopically_pure_conductivity_W_per_m_K": 2.9, "conductivity_in_100_nm_grains_W_per_m_K": 1.7, "conductivity_by_axis_within_one_100_nm_grain_W_per_m_K": {"a": 1.3, "b": 2.8, "c": 0.89}, "frequency_below_which_heat_is_carried_in_100_nm_grains_cm-1": {"50%": 41, "90%": 81}, "percent_of_heat_by_the_lowest_three_branches_in_100_nm_grains": 71, "lattice_thermal_diffusivity_mm2_per_s": 1.7, "isochoric_heat_capacity_MJ_per_m3_K": 1.67, "heat_carriers": {"median_free_path_nm": 61, "median_speed_km_per_s": 1.9, "median_lifetime_ps": 31, "percent_of_heat_capacity_that_carries_half_the_heat": 0.53}, "heat_carriers_along_the_best_direction": {"median_speed_km_per_s": 1.5, "median_lifetime_ps": 20, "percent_of_heat_capacity_that_carries_half_the_heat": 0.64}, "heat_carriers_along_the_worst_direction": {"median_speed_km_per_s": 1.3, "median_lifetime_ps": 42, "percent_of_heat_capacity_that_carries_half_the_heat": 0.17}, "frequency_below_which_heat_is_carried_cm-1": {"50%": 30, "90%": 66}, "percent_of_heat_by_frequency_cm-1": {"0 to 20": 23, "20 to 30": 27, "30 to 40": 17, "40 to 50": 14, "50 to 60": 7, "60 to 70": 4, "70 to 80": 2, "80 to 90": 1, "over 90": 5}, "percent_of_heat_by_branch": {"1": 24, "2": 30, "3": 29, "4": 7, "5": 3, "6": 2, "7 to 36": 7}, "modes_that_carry_the_most_heat": [{"branch": 3, "at": "q = (0, 1/15, 0)", "equivalent_wavevectors": 2, "frequency_cm-1": 24, "speed_km_per_s": 4.1, "lifetime_ps": 110, "percent_of_heat": 4.7}, {"branch": 3, "at": "q = (0, 0, 1/9)", "equivalent_wavevectors": 2, "frequency_cm-1": 17, "speed_km_per_s": 3.4, "lifetime_ps": 120, "percent_of_heat": 3.1}, {"branch": 3, "at": "q = (1/3, 0, 0)", "equivalent_wavevectors": 2, "frequency_cm-1": 23, "speed_km_per_s": 4.0, "lifetime_ps": 72, "percent_of_heat": 2.9}, {"branch": 3, "at": "q = (1/3, 1/15, 0)", "equivalent_wavevectors": 4, "frequency_cm-1": 30, "speed_km_per_s": 3.6, "lifetime_ps": 51, "percent_of_heat": 2.7}, {"branch": 2, "at": "q = (1/3, 1/15, 0)", "equivalent_wavevectors": 4, "frequency_cm-1": 19, "speed_km_per_s": 2.3, "lifetime_ps": 130, "percent_of_heat": 2.7}, {"branch": 2, "at": "q = (0, 1/15, 1/9)", "equivalent_wavevectors": 4, "frequency_cm-1": 15, "speed_km_per_s": 2.1, "lifetime_ps": 130, "percent_of_heat": 2.3}, {"branch": 3, "at": "q = (0, 1/15, 1/9)", "equivalent_wavevectors": 4, "frequency_cm-1": 27, "speed_km_per_s": 3.7, "lifetime_ps": 37, "percent_of_heat": 2.1}, {"branch": 3, "at": "q = (1/3, 1/15, −1/9)", "equivalent_wavevectors": 4, "frequency_cm-1": 30, "speed_km_per_s": 3.2, "lifetime_ps": 42, "percent_of_heat": 1.7}], "heat_capacity_weighted_anharmonic_linewidth_percent_of_frequency": 2.8, "cubic_forces_at_classical_thermal_displacements_percent_of_harmonic": 21, "four_phonon_percent_of_heat_carrying_phonons_scattering": 7, "tunnelling_percent_of_conductivity": 3}, "ground_state": {"method": "r²SCAN", "program": "dft", "energy_above_hull_meV_per_atom": 9, "magnetic_order": "none"}, "notes_on_the_results": {"notes": ["The direction of the lowest principal value lies 21° from c.", "The conductivity would be 8% higher without four-phonon scattering, and 1% lower in the relaxation-time approximation.", "Our own correction for the longest sound waves, which phono3py's mesh samples poorly, gives 15% of the conductivity.", "The grains' walls are taken to scatter every phonon. The conductivity in grains includes 0.10 W/(m K) of tunnelling, which was calculated again with the walls' scattering added to the modes' widths. The values by axis within one grain include tunnelling.", "Tunnelling isn't calculated again for the mean values without four-phonon scattering and with one isotope of each element, but is held at 0.10 W/(m K).", "By the fitted force constants, the lowest optical mode at Γ is 41 cm⁻¹, moving the atoms mostly along b, with 53% of its kinetic energy on Te (49% on Te2), 28% on Cu (27% on Cu1) and 16% on Zr; and the lowest mode of the waves that double the cell, at the zone-boundary point q = (1, 0, 0), is 23 cm⁻¹, moving the atoms mostly along b, with 53% of its kinetic energy on Te (30% on Te1 and 23% on Te2), 28% on Cu (16% on Cu2 and 12% on Cu1) and 15% on Zr. Under 40 cm⁻¹ the fit can be off by tens of cm⁻¹, and can hide a weak instability. A mode can be low because its atoms are heavy, so these shares needn't show which atom is held most loosely.", "A separate calculation of its harmonic spectrum, by frozen waves, found no imaginary mode at its own wavevectors."]}, "run_times": {"this_property": ["Drawing of randomly displaced supercells: 2 s on 4 vCPUs (AMD EPYC).", "r²SCAN single point, 122 runs: from 13 s (36 atoms, 24 k-points) to 2.4 min (60 atoms, 40 k-points) on 16 vCPUs, summing to 1.7 h.", "r²SCAN DFPT permittivity and Born charges with their ground state (12 atoms, 135 k-points, 375-point k-mesh for the density and further k-points of its own for the field's response): 4.9 min on 16 vCPUs (Intel Xeon).", "phono3py and FourPhonon, phonon Boltzmann transport with three-phonon scattering and randomly sampled four-phonon processes, after a fit of force constants to given forces (12 atoms, 810 three-phonon q-points): 7.6 min on 16 vCPUs (AMD EPYC).", "Together these used 30 vCPU-hours."]}}